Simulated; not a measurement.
{"material": "amorphous Al₂O₃", "defect": "interstitial Na", "method": "These results are calculated by density functional theory, in the hybrid HSE06 unless a key names another functional. The film is modelled by 6 periodic cells, with no surface, which were chosen from 8 for a low energy and a wide gap. First the learned potential PET-MAD-S 1.6 quenched them from the melt at about 60 K/ps, with springs to keep hot anions from pairing. r²SCAN then aged each by keeping whichever of over 100 local disturbances lowered it, and r²SCAN+rVV10 relaxed it to zero stress. Plain r²SCAN then relaxed its atoms once more. Each site is a random hollow of a cell. The film only relaxes about the defect, and isn't melted or annealed with it, so an impurity that was there during growth may be bonded otherwise. The search can move the defect by a bond or more, and to another place at each charge. Our plane-wave PAW DFT code relaxed each charge at fixed volume and spin, first in r²SCAN (500 eV) from distorted starts and from the neighbouring charges' structures, and then in HSE06 (450 eV) from the best of those, at the k-point (¼, ¼, ¼), with Γ too for the band edges. Spin–orbit coupling and zero-point motion are left out. Charged cells have Kumagai and Oba's correction, and vertical levels that of Gake et al., both in our own code, with the film's dielectric constants from perturbation theory in r²SCAN, at Γ in one to three of its cells.", "known_error": "In our tests, mostly on vacancies, H and main-group guests in oxides and nitrides, a site's thermodynamic level in HSE06 moved by 0.05 eV in VASP at the same structures (root mean square), by 0.2 in a cell four times as large, and by 0.2 with 60% more starts, which moved a mean of six sites by 0.1. Most hardly moved, and a few by 1 eV or more. Those starts moved HSE06's vertical levels by 0.4 eV, and formation energies in both HSE06 and r²SCAN by 0.2, apart from two sites in Si₃N₄. Where we compared them, HSE06's gaps of such cells lay from about 1.5 eV under measured ones (SiO₂ and AlN) to about 1 over (Nb₂O₅), so whether a level near an edge is in a real film's gap isn't settled.", "check_against_measurements": "In HSE06, eleven vertical levels in amorphous oxides were 0.9 eV from measured absorption, photoemission and detrapping energies (root mean square), which misses our bar of 0.6, though an absorption also has the attraction that these leave out. The error in a change was 1.2 eV, against 2.1 for predicting none. HSE06's thermodynamic levels in two silicate glasses failed against redox potentials in melts: under 80% of pairs were in order, and changes were worse than predicting none. A melt compensates each charge and these cells don't, and the errors follow the defect's charge, by about 1 eV for each unit.", "definitions": "A level is the Fermi level at which two relaxed charges are equal in energy, whatever barrier lies between them. A vertical level keeps the atoms of its first charge, and has no attraction between electron and hole. Each method's edges are its own highest filled and lowest empty levels of the same cell with nothing added. They can be tail states, and they and the film's own traps can lie on the miscoordinated atoms that a fast quench leaves. U is the level at which a charge gains an electron less that at which it loses one. It is given only at sites where every carrier is on or beside the defect, and the spin on the Na changes in both steps with no bond between anions made or broken, so its mean needn't be the difference of the mean levels. A carrier counts as spread if under about half of it lies in a sphere of 15 atoms' volume. So small a cell can't hold a shallow, hydrogen-like state. A state with no unpaired electron is spin-restricted. Each method has its own state of each charge, which is the lowest that it found, except that one with a spread carrier has to be 0.7 eV lower to count, and one with a carrier trapped elsewhere 0.5 eV. Charges that weren't tried can be lower, as the film itself can trap further carriers. A bond is any contact within 0.45 Å of the covalent radii's sum that no third atom bridges at over 80°. Formation energies have the Fermi level at the method's own valence edge, and exchange atoms with bcc Na. They leave out what the glass itself gained, where undoing the defect shows a gain. If the Na held all the change, its formal valence would be the charge. An atom's spin or share is that in its Voronoi cell.", "charges_tried": ["+1", "0"], "site": "3 of 6", "place_angstrom": [7.88, 9.57, 2.44], "the_host_cells_atoms_by_number_of_bonds_in_r2scan": {"Al": {"4": 24, "5": 19, "6": 1}, "O": {"2": 4, "3": 59, "4": 3}}, "structure_before_relaxing_made_from_the_r2scan_host": {"lattice_angstrom": [[10.36, -0.039, 0.271], [-0.034, 10.699, -0.003], [0.277, 0.0, 10.578]], "positions_angstrom": {"Al1": [6.64, 3.49, 2.89], "Al2": [4.87, 0.6, 7.61], "Al3": [2.27, 4.06, 1.76], "Al4": [3.29, 3.56, 9.6], "Al5": [0.26, 8.84, 6.88], "Al6": [3.86, 2.22, 3.16], "Al7": [3.17, 7.87, 3.93], "Al8": [5.97, -0.2, 2.23], "Al9": [10.06, 8.43, 10.14], "Al10": [8.07, 2.17, 9.55], "Al11": [4.71, -0.04, 4.65], "Al12": [8.14, 10.13, 8.16], "Al13": [0.46, 6.26, 5.13], "Al14": [3.46, 5.35, 4.43], "Al15": [5.37, 5.02, 0.51], "Al16": [1.55, 4.8, 7.58], "Al17": [7.13, 4.72, 5.48], "Al18": [10.1, 0.79, 10.67], "Al19": [1.89, 7.46, 0.78], "Al20": [8.29, 7.27, 4.02], "Al21": [7.85, 9.95, 4.78], "Al22": [5.95, 6.98, 3.01], "Al23": [2.87, 0.37, 9.79], "Al24": [0.23, 5.87, 2.11], "Al25": [1.54, 1.74, 7.71], "Al26": [4.91, 2.13, 0.48], "Al27": [2.73, 7.64, 8.69], "Al28": [7.89, 6.03, 0.9], "Al29": [6.01, 8.45, 6.64], "Al30": [8.56, 1.35, 2.71], "Al31": [9.77, 3.57, 4.16], "Al32": [2.48, 9.98, 6.29], "Al33": [5.62, 10.11, 9.77], "Al34": [0.95, 1.42, 2.79], "Al35": [4.57, 7.96, 0.97], "Al36": [2.71, 10.08, 2.18], "Al37": [9.54, 3.67, 7.27], "Al38": [4.51, 5.61, 7.4], "Al39": [10.14, 9.27, 2.44], "Al40": [4.81, 3.06, 5.75], "Al41": [7.15, 7.49, 9.43], "Al42": [9.93, 0.85, 5.75], "Al43": [10.46, 4.06, 10.46], "Al44": [6.22, 3.58, 8.28], "O45": [9.73, 6.1, 3.99], "O46": [8.01, 3.18, 8.09], "O47": [0.76, 10.31, 5.93], "O48": [9.71, 9.16, 8.56], "O49": [5.12, 10.07, 6.33], "O50": [7.03, 6.0, 4.34], "O51": [5.39, 2.39, 2.24], "O52": [5.5, 8.72, 2.36], "O53": [8.98, 8.91, 3.73], "O54": [2.1, 6.56, 4.51], "O55": [1.24, 0.91, 9.28], "O56": [1.8, 3.81, 10.6], "O57": [6.08, 3.57, 4.6], "O58": [1.96, 5.85, 1.54], "O59": [8.75, 4.0, 5.64], "O60": [3.99, 3.88, 0.65], "O61": [2.33, 10.07, 0.54], "O62": [8.89, 0.64, 4.27], "O63": [9.52, 5.29, 1.0], "O64": [4.83, 7.33, 7.3], "O65": [8.72, 0.54, 9.47], "O66": [9.81, 9.76, 0.74], "O67": [3.24, 9.4, 4.8], "O68": [7.5, 0.5, 1.72], "O69": [6.82, 5.84, 10.0], "O70": [4.52, 6.76, 4.11], "O71": [0.61, 4.18, 2.72], "O72": [6.48, 0.24, 8.48], "O73": [6.27, 4.9, 6.99], "O74": [6.35, -0.06, 4.04], "O75": [3.4, 4.04, 3.31], "O76": [10.36, 2.04, 7.15], "O77": [5.26, 6.37, 12.15], "O78": [8.5, 10.51, 6.46], "O79": [2.94, 0.8, 7.09], "O80": [3.82, 1.87, 9.85], "O81": [7.62, 7.09, 2.31], "O82": [2.41, 2.12, 2.14], "O83": [4.13, 1.72, 4.85], "O84": [1.13, 10.33, 2.92], "O85": [2.72, 6.01, 7.96], "O86": [10.08, 7.45, 6.29], "O87": [6.79, 4.61, 1.56], "O88": [3.88, 4.59, 5.97], "O89": [6.04, 8.53, 10.32], "O90": [5.19, 0.34, 0.63], "O91": [4.09, 0.24, 2.92], "O92": [7.08, 8.35, 5.21], "O93": [0.41, 2.14, 4.32], "O94": [2.04, 8.68, 7.39], "O95": [2.98, 8.29, 2.2], "O96": [10.09, 1.34, 1.84], "O97": [8.33, 3.04, 3.17], "O98": [6.45, 2.78, 9.97], "O99": [4.09, 10.17, 8.88], "O100": [7.21, 8.49, 7.98], "O101": [10.36, 4.52, 8.72], "O102": [8.67, 7.4, 10.3], "O103": [3.35, 7.56, -0.3], "O104": [0.7, 4.76, 6.04], "O105": [5.34, 2.32, 7.24], "O106": [2.33, 3.29, 8.04], "O107": [1.25, 7.65, 9.76], "O108": [4.68, 4.48, 8.83], "O109": [9.48, 2.62, 10.47], "O110": [10.73, 7.66, 2.03], "Na111": [7.88, 9.57, 2.44]}}, "gap_in_hse06_ev": 5.53, "gap_in_r2scan_ev": 4.41, "levels": [{"charges": "+1/0", "above_valence_edge_in_hse06_ev": 5.37, "below_conduction_edge_in_hse06_ev": 0.15, "above_valence_edge_in_r2scan_ev": 4.46, "notes_on_hse06": ["Here a carrier lies mainly on the film's atoms beyond the defect's first neighbours at charge 0, in a trap that the film has anyway or that the defect made."]}], "states_in_hse06": [{"charge": "+1", "unpaired_electrons": 0, "lowest_of_the_charges_tried_at_fermi_levels": "below 5.37 eV", "formation_energy_in_r2scan_ev": -3.9, "correction_included_in_hse06_ev": 0.35, "bonds_of_the_added_Na": "O at 2.21, O at 2.22, O at 2.32, O at 2.33, O at 2.36, O at 2.41, O at 2.65 Å", "unpaired_electrons_tried_in_either_method": [0], "starts": {"HSE06": 1, "r²SCAN": 8}, "largest_force_ev_per_angstrom": 0.023, "relaxed_positions_of_atoms_that_moved_over_0.15_angstrom": {"Al8": [5.83, -0.05, 2.32], "Na111": [7.65, 9.01, 1.29]}}, {"charge": "0", "unpaired_electrons": 1, "carriers": "some trapped elsewhere in the film", "lowest_of_the_charges_tried_at_fermi_levels": "above 5.37 eV", "formation_energy_in_r2scan_ev": 0.56, "bonds_of_the_added_Na": "O at 2.27, O at 2.27, O at 2.31, O at 2.37, O at 2.41, O at 2.42, O at 2.58 Å", "atoms_with_most_spin": [{"atom": "Al41", "spin": 0.47, "from_the_added_atom_angstrom": 3.3, "bonds": "O at 1.83, O at 1.86, O at 1.87, O at 1.95 Å"}], "other_minima": [{"uncorrected_energy_over_this_in_hse06_ev": 0.21, "unpaired_electrons": 1}], "unpaired_electrons_tried_in_either_method": [1], "starts": {"HSE06": 2, "r²SCAN": 15}, "largest_force_ev_per_angstrom": 0.026, "relaxed_positions_of_atoms_that_moved_over_0.15_angstrom": {"Al1": [6.57, 3.26, 3.04], "Al8": [5.77, 0.09, 2.24], "Al22": [5.98, 6.21, 2.92], "Al28": [8.0, 6.17, 0.8], "Al41": [7.16, 7.32, 9.18], "O51": [5.34, 2.2, 2.3], "O52": [5.39, 9.04, 2.15], "O53": [8.85, 8.92, 3.53], "O57": [6.1, 3.47, 4.72], "O69": [7.0, 5.69, 10.24], "O70": [4.55, 6.57, 4.01], "O72": [6.5, 0.38, 8.53], "O87": [6.35, 4.63, 2.05], "O91": [3.97, 0.3, 3.0], "O100": [7.17, 8.68, 7.96], "Na111": [7.54, 9.03, 1.3]}}]}